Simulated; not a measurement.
{"formula": "MgCd3O4", "space_group": "P-43m", "property": "point defect", "of": {"defect": "interstitial Mg"}, "method": {"name": "r²SCAN supercell at one k-point, searched from several starting structures in PBEsol, corrected for its size, and set against HSE06's band edges", "program": "VASP 6.6.1, with our DFT code for the band edges and the permittivity, and pydefect 0.10.1 for the correction"}, "notes": ["Charges from +2 to 0 were calculated, in a supercell of 64 atoms whose images lie 9.9 Å apart. There, at one mean-value k-point, away from Γ, VASP relaxed six defect structures with PBEsol, and then, with r²SCAN, the best at each charge that the defect held. A relaxation stops, often at its first step in the second functional, once it is predicted to gain under 4 meV more in the first or 8 meV in the second, and that gain is counted. One that runs out of steps may have up to 50 meV left. The size correction (after Kumagai and Oba) uses a static permittivity of 9.4.", "Only its likeliest places were calculated, so a lower one may have been missed. Only the nearest neighbours are listed, so longer bonds may be left out.", "The remaining notes are on the crystal's structure and ground state.", "The gap of an oxide of Zn, Cd, In or tetravalent Sn in r²SCAN is often half the real one."], "caution": "Some of these results are doubtful; see the notes after them.", "values": {"host_band_gap_eV": 1.83, "stable_charges": [2, 1, 0], "further_charges_may_be_stable": true, "transition_levels": [{"charges": "+2/+1", "above_valence_band_eV": 1.71, "below_conduction_band_eV": 0.12, "kind": "shallow donor"}, {"charges": "+1/0", "above_valence_band_eV": 1.8, "below_conduction_band_eV": 0.03, "kind": "shallow donor"}], "formation_energy_with_fermi_level_at_valence_band_top_eV": {"+2": -2.33, "+1": -0.62, "0": 1.18}, "formation_energy_with_fermi_level_in_mid_gap_eV": -0.5, "growth_for_these_energies": {"favours_the_defect": "most", "chemical_potentials_from_elements_at_0_K_eV": {"Mg": -3.43}, "in_equilibrium_with": ["the phases into which the crystal would decompose, in its place", "elemental Cd", "solid CdO from the Materials Project", "solid MgO from the Materials Project"]}, "opposite_growth": {"chemical_potentials_from_elements_at_0_K_eV": {"Mg": -4.85}, "in_equilibrium_with": ["the phases into which the crystal would decompose, in its place", "O₂ gas at 1000 K and 1 bar", "solid MgO from the Materials Project"], "adds_to_formation_energy_eV": 1.41}}, "structure": {"cell": {"a": 4.938}, "sites": [["Mg", "1a", 0, 0, 0], ["Cd", "3c", 0, 0.5, 0.5], ["O", "4e", 0.2315, 0.2315, 0.2315]], "relaxed_in": "r²SCAN", "starting_structure": "a calculated one from the Alexandria database"}, "ground_state": {"method": "r²SCAN", "program": "our DFT code", "energy_above_hull_meV_per_atom": 110, "magnetic_order": "none"}, "notes_on_the_results": {"notes": ["Aligned by the mean electrostatic potential, HSE06's valence-band top lies 0.70 eV below r²SCAN's, and its conduction-band bottom 0.27 eV above r²SCAN's, whose gap is 0.85 eV with the supercell's settings. Unless it is said below, a deep level stays put while those edges move, so its depth changes by that edge's shift.", "The level (+2/+1) is shallow: no deeper state of its electron was found by a search that began in PBEsol, and a hydrogen-like model with a calculated band mass of 0.19 free-electron masses binds it by roughly 0.12 eV. The level (+1/0) is shallow: no deeper state of its electron was found by a search that began in PBEsol, and a hydrogen-like model with a calculated band mass of 0.19 free-electron masses binds it by roughly 0.029 eV.", "At a charge of +2, it has 4 O at 1.93 Å.", "These energies put the crystal 110 meV per atom above its competing phases of other formulas, so it is taken as level with them, which narrows the chemical potentials' range or fixes them. From its element at 0 K, whatever else that would form, it costs 3.43 eV less.", "No run was made at a negative charge, since the search stops where PBEsol shows no level of the defect's own for more electrons, so such a state isn't ruled out.", "O₂ is taken as no richer than at 1000 K and 1 bar, and all else is at 0 K. With the Fermi level less than 1.16 eV above the valence-band top its energy is below zero, so it would form until it had pushed the Fermi level back. No growth is in equilibrium with so unstable a crystal. Its own atoms' chemical potentials are on average 0.11 eV higher than those that are used, and one element's may be many times that, which would shift the formation energies, but not the levels.", "The remaining notes are on the crystal's structure and ground state.", "Another structure of this formula, one built by analogy with a form of CaCd₃O₄, in space group Cmmm, lies 49 meV per atom below the crystal."], "on_the_method": {"known_error": "This sort of defect wasn't checked systematically, but donors' levels deeper than 0.1 eV were 0.4 eV from measured ones on average, and anion vacancies' 0.6 eV; formation energies were 0.5 eV off for Schottky and Frenkel pairs, nearly all in halides, and a like calculation of neutral oxygen vacancies was 0.8 eV off."}}, "run_times": {"this_property": ["Our DFT code, r²SCAN single point (8 atoms, 5×5×5 k-mesh): 4 s on 4 vCPUs (AMD EPYC 9R45).", "Our DFT code, HSE06 single point (8 atoms, 128 k-points): 15 s on 16 vCPUs (AMD EPYC).", "Our DFT code, HSE06 single point with band energies (8 atoms, 128 k-points, bands at 1 k-point): 24 s on 16 vCPUs (AMD EPYC).", "Our DFT code, r²SCAN single point with band energies (8 atoms, 256 k-points, bands at 4 k-points): 8 s on 4 vCPUs (AMD EPYC).", "Our DFT code, r²SCAN DFPT Γ-point phonons, permittivity and Born charges with their ground state (8 atoms, 256 k-points, further k-points of its own for the field's response): 47 s on 16 vCPUs (AMD EPYC).", "pydefect, finite-size charge corrections, 5 runs: 2 s each on 4 vCPUs (Intel Xeon), summing to 10 s.", "Its runs, timed or not, include those on the perfect crystal, and any on an element, but not those behind its hull of competing phases."]}}